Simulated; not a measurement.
{"formula": "MgRhPdSn", "space_group": "F-43m", "property": "orbital make-up of the electronic states", "method": {"name": "r²SCAN, with Löwdin's projections of the states", "program": "our DFT code", "known_error": "In our tests on 61 crystals, our DFT code and VASP agreed within 0.05 eV on a centre and 1 point on a share nine times in ten, but another choice of orbitals often changes a share by 10 to 60% of itself, and typically moves a centre by 0.1 eV, or by 0.3 for an early metal's d and 0.7 for a metal's p."}, "notes": ["Our DFT code projects the states on free atoms' orbitals, made orthogonal by Löwdin's method, and our own script averages over energy, so counts and shares are approximate.", "A shell's centre is the mean energy of the middle 80% of its filled states, over all its element's atoms, and its marks are the means around their 10% and 90% points. Its count includes its share of the bonds, so a formally empty shell has one too.", "Energies are from the Fermi level, and states are counted down to −12 eV, or −17 for Sn 5s and Sn 5p. A shell may have gaps between its marks, so its centre is a mean and needn't be a level. Weight in a distant band can pull a mark far out, and the centre too.", "Densities of states are of both spins, and are converged to about 5%, except beside narrow peaks and in dips. Those at the Fermi level are averaged over about 0.1 eV, so beside a steep edge they take in its tail.", "The rest of the states lies in shells that aren't named, such as most elements' outer s, or in no orbital, as between the atoms. Most metals' empty p shells aren't projected on, so their neighbours' counts and shares take in part of that weight.", "These states are calculated without spin–orbit coupling, which would split Sn 5p."], "values": {"filled_shells": {"Rh 4d": {"electrons_per_atom": 8.7, "centre_eV": -2.47, "lower_mark_eV": -4.5, "upper_mark_eV": -1.1}, "Pd 4d": {"electrons_per_atom": 9.5, "centre_eV": -3.67, "lower_mark_eV": -5.1, "upper_mark_eV": -2.1}, "Sn 5s": {"electrons_per_atom": 1.4, "centre_eV": -8.67, "lower_mark_eV": -9.8, "upper_mark_eV": -3.8}, "Sn 5p": {"electrons_per_atom": 3.0, "centre_eV": -4.09, "lower_mark_eV": -6.1, "upper_mark_eV": -0.9}}, "states_at_the_fermi_level_per_eV_per_atom": 0.55, "mean_states_per_eV_per_atom_in_ranges_from_the_fermi_level": {"−1.5 to 0 eV": 0.4, "−0.3 to 0 eV": 0.62, "0 to 0.3 eV": 0.47, "0 to 1.5 eV": 0.35}, "shares_at_the_fermi_level_percent": {"Rh 4d": 41, "Sn 5p": 26, "Pd 4d": 15, "Sn 5s": 3, "the rest": 15}, "states_at_the_fermi_level_per_eV_per_atom_of_its_element": {"Rh 4d": 0.9, "Pd 4d": 0.33, "Sn 5s": 0.065, "Sn 5p": 0.56}}, "structure": {"cell": {"a": 6.364}, "sites": [["Mg", "4a", 0, 0, 0], ["Rh", "4c", 0.25, 0.25, 0.25], ["Pd", "4d", 0.75, 0.75, 0.75], ["Sn", "4b", 0.5, 0.5, 0.5]], "relaxed_in": "r²SCAN", "starting_structure": "a calculated one from the Alexandria database"}, "ground_state": {"method": "r²SCAN", "program": "our DFT code", "energy_above_hull_meV_per_atom": 45, "magnetic_order": "none"}, "notes_on_the_results": {"notes": ["Within 1.5 eV of the Fermi level the density of states, per eV and atom and averaged over about 0.1 eV, is highest (0.64) at −0.20 eV. It stays above half of that from −0.58 to +0.88 eV. Within 1.5 eV of the Fermi level it is lowest (0.18) at −0.85 eV."]}, "run_times": {"this_property": ["Our DFT code, r²SCAN single point with density of states (4 atoms, 10×10×10 k-mesh, 18×18×18 k-mesh for the density of states): 18 s on 4 vCPUs (AMD EPYC)."]}}